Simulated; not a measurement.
{"formula": "Cs4AuBr7", "space_group": "C2/m", "property": "orbital make-up of the electronic states", "method": {"name": "r²SCAN+rVV10, with Löwdin's projections of the states", "program": "our DFT code", "known_error": "In our tests on 61 crystals, our DFT code and VASP agreed within 0.05 eV on a centre and 1 point on a share nine times in ten, but another choice of orbitals often changes a share by 10 to 60% of itself, and typically moves a centre by 0.1 eV, or by 0.3 for an early metal's d and 0.7 for a metal's p."}, "notes": ["Our DFT code projects the states on free atoms' orbitals, made orthogonal by Löwdin's method, and our own script averages over energy, so counts and shares are approximate.", "A shell's centre is the mean energy of the middle 80% of its filled states, over all its element's atoms, and its marks are the means around their 10% and 90% points. Its count includes its share of the bonds, so a formally empty shell has one too.", "Energies are from the Fermi level, and states are counted down to −12 eV, or −17 for Cs 5p and Br 4p. A shell may have gaps between its marks, so its centre is a mean and needn't be a level. Weight in a distant band can pull a mark far out, and the centre too.", "Densities of states are of both spins, and are converged to about 5%, except beside narrow peaks and in dips. Those at the Fermi level are averaged over about 0.1 eV, so beside a steep edge they take in its tail.", "The empty d shell of Cs isn't projected on, though those of Ca, Sr and Ba are. So the other atoms' figures take in part of that weight, and can read up to about a fifth higher than they would beside one of those three.", "The rest of the states lies in shells that aren't named, such as most elements' outer s, or in no orbital, as between the atoms. Most metals' empty p shells aren't projected on, so their neighbours' counts and shares take in part of that weight.", "These states are calculated without spin–orbit coupling, which would split Au 5d, Br 4p and Cs 5p."], "caution": "Some of these results are doubtful; see the notes after them.", "structure": {"cell": {"a": 18.124, "b": 5.518, "c": 11.53, "beta": 119.15}, "sites": [["Cs", "4i", 0.2813, 0, 0.7088], ["Cs", "4i", 0.4446, 0, 0.2608], ["Au", "2a", 0, 0, 0], ["Br", "2b", 0, 0.5, 0], ["Br", "4i", 0.0695, 0, 0.2425], ["Br", "4i", 0.2385, 0, 0.9918], ["Br", "4i", 0.3501, 0, 0.4612]], "relaxed_in": "r²SCAN+rVV10", "starting_structure": "a calculated one from the Alexandria database"}, "values": {"filled_shells": {"Cs 5p": {"electrons_per_atom": 6.0, "centre_eV": -7.7, "lower_mark_eV": -7.9, "upper_mark_eV": -7.5}, "Au 5d": {"electrons_per_atom": 9.5, "centre_eV": -3.89, "lower_mark_eV": -5.6, "upper_mark_eV": -2.0}, "Br 4p": {"electrons_per_atom": 5.5, "centre_eV": -2.22, "lower_mark_eV": -4.6, "upper_mark_eV": -1.3}}, "states_at_the_fermi_level_per_eV_per_atom": 0.082, "mean_states_per_eV_per_atom_in_ranges_from_the_fermi_level": {"−1.5 to 0 eV": 0.79, "−0.3 to 0 eV": 0.06, "0 to 0.3 eV": 0.08, "0 to 1.5 eV": 0.076}, "shares_at_the_fermi_level_percent": {"Br 4p": 66, "Au 5d": 27, "the rest": 6}, "states_at_the_fermi_level_per_eV_per_atom_of_its_element": {"Au 5d": 0.27, "Br 4p": 0.093}}, "ground_state": {"method": "r²SCAN+rVV10", "program": "our DFT code", "energy_above_hull_meV_per_atom": 83, "magnetic_order": "none"}, "notes_on_the_results": {"notes": ["Averaged over about 0.1 eV, the curve that gives the ranges' means has 0.004 at its own Fermi level, so the figures at the Fermi level depend much on how the states are smeared and sampled.", "Within 1.5 eV of the Fermi level the density of states, per eV and atom and averaged over about 0.1 eV, is highest (4.03) at −1.35 eV. It stays above half of that from −1.48 to −1.23 eV. Unaveraged, it is under 0.002, as in a gap or a very light band, from about −0.12 to +0.18 eV.", "The remaining notes are on the crystal's structure and ground state.", "The ground state's bands, in r²SCAN+rVV10, touch or overlap only slightly, and that functional can close a real gap."]}, "run_times": {"this_property": ["Our DFT code, r²SCAN+rVV10 single point with density of states (12 atoms, 6×6×6 k-mesh, 13×13×13 k-mesh for the density of states): 2.8 min on 16 vCPUs (Intel Xeon)."]}}